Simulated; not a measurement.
{"formula": "BaCo(CO3)2", "space_group": "P-1", "property": "band gap and magnetic moments under pressure", "method": {"name": "r²SCAN+U (U = 2.3 eV on Co), from cells of slightly less and more volume with the shape and atoms relaxed, at 0 K", "program": "dft", "known_error": "In our tests of r²SCAN on nine mostly stiff crystals without moments, the gap's dE/d ln V was on average 1.0 eV from the measured one and its dE/dP 7 meV per GPa, though a soft crystal's error per GPa can be many times that, and those tests say nothing of a magnet's slopes."}, "notes": ["The remaining notes are on the crystal's structure and ground state.", "The crystal's structure is within 0.1 Å of space group R-3.", "In our tests on oxides, the gap in r²SCAN with a U missed measured ones by 0.5 eV on average, and was about as often too wide as too narrow.", "r²SCAN+U can choose the wrong magnetic order, or give one to a crystal that really has none.", "With a U, an order of the d orbitals can distort a crystal far more than it really does."], "caution": "Some of these results are doubtful; see the notes after them.", "values": {"gap_slope_with_pressure_meV_per_GPa": -3.3, "gap_slope_with_log_volume_eV": 0.23, "least_direct_gap_slope_with_log_volume_eV": 0.23, "log_moment_slope_with_log_volume": 0.02, "hydrostatic_bulk_modulus_GPa": 69.1}, "structure": {"cell": {"a": 5.021, "b": 5.024, "c": 6.364, "alpha": 66.96, "beta": 89.83, "gamma": 60.12}, "sites": [["Ba", "1a", 0, 0, 0], ["Co", "1f", 0.5, 0, 0.5], ["C", "2i", 0.2408, 0.5213, 0.716], ["O", "2i", 0.0455, 0.3902, 0.2757], ["O", "2i", 0.339, 0.711, 0.7229], ["O", "2i", 0.4382, 0.2267, 0.7239]], "relaxed_in": "r²SCAN+U (U = 2.3 eV on Co)", "starting_structure": "a calculated one from the Alexandria database"}, "ground_state": {"method": "r²SCAN+U", "program": "dft", "energy_above_hull_meV_per_atom": 26, "band_gap_eV": 3.53, "magnetic_order": "antiferromagnetic"}, "notes_on_the_results": {"notes": ["With 2% less and more volume (steps of 0.02 in ln V), and the shape and atoms relaxed, in the same magnetic order, the pressure changes by +1.42 and −1.34 GPa, which is a bulk modulus of 69.1 GPa. Each 1% of volume changes a by 0.10%, b by 0.12% and c by 0.66%, and the angles too.", "The r²SCAN+U gap changes by −6 meV when squeezed and by +3 meV when stretched, so dE/d ln V is 0.23 eV and dE/dP is −3.3 meV per GPa. The two sides differ, so that slope is rough.", "The least direct gap changes by −6 meV when squeezed and by +3 meV when stretched, so its dE/d ln V is 0.23 eV and its dE/dP is −3.3 meV per GPa. The two sides differ, so that slope is rough.", "The integral of the spin density's size, which is 0.30 μB per atom, changes by −0.05% when squeezed and by +0.05% when stretched, so d ln m/d ln V is 0.02.", "A slope of under 1 eV in the volume is within the method's error, so even its sign is unsure.", "The remaining notes are on the crystal's structure and ground state.", "The crystal's relaxation began in space group R-3 with 10 atoms in the primitive cell, and didn't keep that symmetry."]}, "run_times": {"this_property": ["r²SCAN+U relaxation in a fixed cell, 11 runs (20 atoms, 168 k-points, spin-polarised): from 32 s to 1.7 min (both of those: 4 steps) on 16 vCPUs, summing to 13 min.", "r²SCAN+U single point with band energies, 3 runs (20 atoms, 168 k-points, bands at 96 k-points, spin-polarised): 22 s to 2.4 min each on 16 vCPUs, summing to 3.3 min.", "Together these used 4.3 vCPU-hours."]}}